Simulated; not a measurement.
{"series": "F going under tetragonal MoSi₂(112)", "what_changes": "the coverage", "about": "These values are gathered from the members' own records, and the series may have further members that aren't given here. A pair of members is compared in the methods that have both. The methods disagree on it if two put it in opposite orders, each by more than any stated margin, and it's otherwise too close to tell if one is within that margin. Signs are counted likewise. A percentage is null where the mean size is within the margin. Agreement between methods doesn't show that they're right.", "quantities": [{"quantity": "the shallow state's energy over that on the face, in eV"}, {"quantity": "the deep state's energy over that on the face, in eV"}, {"quantity": "the barrier from the face to the shallow state, in eV"}, {"quantity": "the barrier from the shallow state to the deep state, in eV", "methods_and_checks": ["Plane-wave PAW DFT in VASP 6.6.1, with its usual datasets at 450 eV. rev-vdW-DF2 made the structures, from the proposals of the learned potential PET-MAD. RPBE, BEEF-vdW and r²SCAN+rVV10 are single points on those, with all lengths scaled to each one's own lattice. The face is an ideal one, in a small cell with no other defect, and energies are electronic unless they say otherwise. The shallow zone is the first 2 to 3 Å under the face, and the deep one the next as many. The values are for one atom going under, while any others stay on the face. Our check against measurements, mostly quoted ones, had only lone atoms in pure metals, with no halogen and only two on a lattice site. It added the interstitials' zero-point energies. For the deepest H's energy against the enthalpy of solution in the bulk, in 14 cases (H), rev-vdW-DF2 was off by a mean 0.11 eV (24% of their mean size), and by 21% in the changes between them, which met our mark. The first figure is 42% in RPBE, 52% in BEEF-vdW and 23% in r²SCAN+rVV10. For the face's state against the deepest, beside the enthalpy of segregation, in 15 cases (C, S, Si and H), rev-vdW-DF2 was off by a mean 0.29 eV (23% of their mean size), and by 56% in the changes between them, which missed our mark. The first figure is 25% in RPBE, 25% in BEEF-vdW and 30% in r²SCAN+rVV10. Those on a lattice site were off by 0.70 eV (50%) and 0.75 eV (79%), against measurements that we had marked beforehand as weak. For the barriers against measured ones, most of which are of diffusion in the bulk and were set beside the inner hop's, in 15 cases (C, H, N and O), rev-vdW-DF2 was off by a mean 0.24 eV (18% of their mean size), and by 34% in the changes between them, which missed our mark. The first figure is 17% in RPBE, 19% in BEEF-vdW and 19% in r²SCAN+rVV10."], "members": [{"member": "1.2 on each nm²", "note": "The shallow state has one of the film's atoms 1.2 Å off its site, so its energy includes that rearrangement.", "rev-vdW-DF2": 2.87, "RPBE": 2.85, "BEEF-vdW": 2.93, "r²SCAN+rVV10": 3.06}, {"member": "9.7 on each nm²", "note": "The deep state has a whole plane of the film shifted sideways by 0.4 Å, so its energy may depend on the slab's size. The top before the shallow state has a whole plane of the film shifted sideways by 0.5 Å, so its energy may depend on the slab's size. The top before the shallow state isn't on PET-MAD's lowest route, which gave none in DFT, so it may be too high. The search hadn't ended after 170 DFT calculations. The top before the shallow state is mainly a motion of other atoms than the one that goes in, so its prefactors are rough. The top before the deep state has a whole plane of the film shifted sideways by 0.3 Å, so its energy may depend on the slab's size. The top before the deep state isn't on PET-MAD's lowest route, which gave none in DFT, so it may be too high. The path has a hump, at which no saddle was found.", "rev-vdW-DF2": 1.23, "RPBE": 1.21, "BEEF-vdW": 1.28, "r²SCAN+rVV10": 1.34}], "agreement": {"margin": 0.05, "all methods": {"on_each_member's_sign": {"agree": 2, "disagree": 0}, "on_each_pair's_order": {"agree": 1, "disagree": 0}}, "RPBE against rev-vdW-DF2": {"on_each_member's_sign": {"agree": 2, "disagree": 0}, "on_each_pair's_order": {"agree": 1, "disagree": 0}, "mean_difference": -0.02, "mean_absolute_difference_as_percent_of_the_mean_size": 1.0, "mean_absolute_difference_in_changes_between_members_as_percent_of_their_mean_size": 0.0}, "BEEF-vdW against rev-vdW-DF2": {"on_each_member's_sign": {"agree": 2, "disagree": 0}, "on_each_pair's_order": {"agree": 1, "disagree": 0}, "mean_difference": 0.055, "mean_absolute_difference_as_percent_of_the_mean_size": 2.7, "mean_absolute_difference_in_changes_between_members_as_percent_of_their_mean_size": 0.6}, "r²SCAN+rVV10 against rev-vdW-DF2": {"on_each_member's_sign": {"agree": 2, "disagree": 0}, "on_each_pair's_order": {"agree": 1, "disagree": 0}, "mean_difference": 0.15, "mean_absolute_difference_as_percent_of_the_mean_size": 7.3, "mean_absolute_difference_in_changes_between_members_as_percent_of_their_mean_size": 4.9}}}]}